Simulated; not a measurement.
{"formula": "MgS", "space_group": "R3m", "property": "piezoelectric response", "method": {"name": "r²SCAN, from the Berry phases and stresses of strained cells, the Born charges and the vibrations at Γ, at 0 K", "program": "dft", "known_error": "In our tests of r²SCAN on three crystals like wurtzite, d₃₃ was 2 to 20% from the measured one, and a soft crystal's coefficients, or those whose electrons' and atoms' parts largely cancel, can be much further off."}, "notes": ["The coefficients are the independent ones of one domain, in Voigt's notation, with x along a and y in the plane of a and b. e is for a held strain, and d for a free crystal. Both change sign in the inverted crystal.", "The remaining notes are on the crystal's structure and ground state.", "The gap in r²SCAN is typically 20 to 30% too narrow, by our tests."], "structure": {"cell": {"a": 4.022, "c": 48.572}, "sites": [["Mg", "3a", 0, 0, 0], ["Mg", "3a", 0, 0, 0.1332], ["Mg", "3a", 0, 0, 0.2663], ["Mg", "3a", 0, 0, 0.3999], ["Mg", "3a", 0, 0, 0.5331], ["S", "3a", 0, 0, 0.0505], ["S", "3a", 0, 0, 0.1837], ["S", "3a", 0, 0, 0.317], ["S", "3a", 0, 0, 0.4505], ["S", "3a", 0, 0, 0.5836]], "relaxed_in": "r²SCAN", "starting_structure": "a calculated one from the Alexandria database"}, "values": {"largest_longitudinal_e_C_per_m2": 0.55, "largest_longitudinal_d_pC_per_N": 10.5, "largest_shear_d_pC_per_N": 14.2, "size_of_hydrostatic_d_pC_per_N": 0.8, "largest_longitudinal_g_mV_m_per_N": 157, "largest_thickness_coupling_k2_percent": 5.4, "largest_shear_thickness_coupling_k2_percent": 8.1, "largest_clamped_film_e31f_C_per_m2": 0.49, "largest_harvesting_figure_GPa": 3.9, "e_C_per_m2": {"e15": -0.19, "e22": 0.05, "e31": -0.24, "e33": 0.55}, "d_pC_per_N": {"d15": -9.3, "d22": 0.8, "d31": -4.8, "d33": 10.5}, "elastic_constants_GPa": {"C11": 90.8, "C12": 49.8, "C13": 41.8, "C33": 91.2, "C44": 19.5, "C14": 2.1}}, "ground_state": {"method": "r²SCAN", "program": "dft", "energy_above_hull_meV_per_atom": 24, "magnetic_order": "none"}, "notes_on_the_results": {"notes": ["The longitudinal e is largest in size along c, at +0.55 C/m². Of that, −0.41 comes from the electrons with the atoms held, and +0.96 from the atoms' shifts, which follow the vibration at 325 cm⁻¹ (57% Mg and 43% S, by kinetic energy).", "A plate's most nearly longitudinal thickness vibration has a coupling k² of up to 5.4%, with the plate's normal along c. Along it, the static permittivity with the cell held is 6.6, and the stiffness against stretching is 91 GPa. A shear thickness vibration's k² is up to 8.1%, with the normal along (x, y, z) = (0.00, −0.56, 0.83). Its motion is along (x, y, z) = (0.00, 0.85, 0.53), with an e of 0.35 C/m² in size and a stiffness at zero field of 24.6 GPa. The static permittivity along that normal is 6.5.", "In a film that its substrate holds in the plane, the transverse coefficient e₃₁,f, which is the charge on its faces for a stretch in the plane, is up to 0.49 C/m² in size, with the film's normal along c. With that normal, e₃₁,f is −0.49 C/m² for any stretch in the plane. Of the −0.49, +0.40 comes from the electrons with the atoms held, and −0.89 from the atoms' shifts, which follow the vibration at 325 cm⁻¹ (57% Mg and 43% S, by kinetic energy). The harvesting figure e₃₁,f²/ε is up to 3.9 GPa, with the normal along c, where the film's relative permittivity is 7.0.", "In size, the largest longitudinal d is 10.5 pC/N, along c. The largest voltage coefficient g of a plate with electrodes on its faces, which is d over the free crystal's permittivity, both along its normal, is 157 mV m/N, along c. The largest shear coefficient of any cut is 14.2 pC/N in size, with the field along (x, y, z) = (0.00, −0.53, 0.85), and the shear in a plane that contains the field. The hydrostatic coefficient, which is the polarisation that an equal pressure on all sides gives, is 0.8 pC/N in size. For a field along the polar axis, in whichever sense gives the larger result, the least of the three principal strain coefficients is −4.8 pC/N.", "The remaining notes are on the crystal's structure and ground state.", "The crystal lies 24 meV per atom above another structure of this formula, a measured one (COD 9008672) in space group Fm-3m."]}, "run_times": {"this_property": ["r²SCAN DFPT Γ-point phonons, permittivity and Born charges with their ground state (10 atoms, 49 k-points, further k-points of its own for the field's response): 36 s on 16 vCPUs (Intel Xeon).", "r²SCAN single point with Berry-phase polarisation, 5 runs (10 atoms, 6×6×6 k-mesh): 22 to 45 s each on 4 vCPUs (Intel Xeon), summing to 3.2 min.", "Together these used 22 vCPU-minutes."]}}